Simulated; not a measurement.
{"formula": "Sr2TiO(PO4)2", "space_group": "Cc", "property": "phonon spectrum", "method": {"name": "harmonic phonons by finite displacements in r²SCAN", "program": "The DFT code for the forces and phonopy 4.13 for the interpolation, with our own scripts for the force constants and sums", "known_error": "In our tests of r²SCAN on insulators without moments, the highest optical frequency at Γ, without any longitudinal shift, was typically 1.3% from the measured one (91 crystals) and the entropy at 298 K 1.2% (62), with nine in ten within about 6 and 4%, but one soft polar mode was 30% too low."}, "notes": ["The force constants are from frozen waves at 6 distinct wavevectors, on a superlattice that is at least 13 Å across.", "The LO–TO splitting is from Born charges and ε∞ found by perturbation theory with r²SCAN.", "The optical frequencies at Γ are without the shift of the longitudinal modes.", "The sums over the modes are given whether or not the crystal survives to each temperature, and leave out anharmonicity and thermal expansion.", "An instability between the calculated wavevectors could be missed, as could a weak one to a uniform strain.", "The Debye temperature is that of a Debye spectrum with the same mean frequency, and can lie far from the usual one, which rests on the sound waves.", "The dispersion's lines are in the reciprocal axes of the conventional cell, and run from Γ up to the wave that doubles the primitive cell. A point with * is interpolated, which is least sure for the lowest branches, and can make a real mode imaginary. At ζ = 0 the longitudinal modes have their shift for that direction.", "Wavevectors q are in the reciprocal axes of the conventional cell. After ≡ comes the shortest equivalent one.", "The remaining notes are on the crystal's structure and ground state.", "In a wide-gap oxide of Ti, V, Nb, Ta, Mo or W, the gap in r²SCAN is typically 0 to 15% below the measured edge of absorption, by our tests."], "structure": {"cell": {"a": 7.376, "b": 15.866, "c": 6.767, "beta": 120.54}, "sites": [["Sr", "4a", -0.0018, 0.0444, -0.0021], ["Sr", "4a", 0, 0.3758, 0.5], ["Ti", "4a", 0.2342, 0.2474, 0.2357], ["P", "4a", -0.0007, 0.1626, 0.5003], ["P", "4a", -0.0006, 0.4236, 0.0001], ["O", "4a", 0.0017, 0.2075, 0.0037], ["O", "4a", 0.11, 0.1068, 0.7135], ["O", "4a", 0.1219, 0.3643, 0.214], ["O", "4a", 0.1563, 0.2224, 0.4769], ["O", "4a", 0.1628, 0.4769, 0.9858], ["O", "4a", 0.3371, 0.0233, 0.5168], ["O", "4a", 0.3433, 0.2771, 0.0221], ["O", "4a", 0.3774, 0.1349, 0.2853], ["O", "4a", 0.3889, 0.3935, 0.7876]], "relaxed_in": "r²SCAN", "starting_structure": "a calculated one from the Materials Project"}, "values": {"has_imaginary_modes": false, "highest_frequency_cm-1": 1181, "optical_frequencies_at_gamma_cm-1": [58, 72, 76, 81, 112, 116, 124, 126, 128, 138, 143, 144, 154, 161, 167, 173, 175, 189, 193, 197, 202, 208, 210, 212, 220, 235, 238, 246, 251, 256, 259, 261, 276, 277, 282, 291, 291, 298, 318, 338, 350, 353, 403, 403, 419, 437, 442, 451, 490, 494, 506, 534, 537, 538, 557, 564, 568, 580, 584, 596, 600, 610, 611, 613, 821, 892, 906, 925, 928, 937, 942, 967, 1017, 1030, 1034, 1068, 1070, 1071, 1111, 1137, 1138], "highest_longitudinal_frequency_at_gamma_cm-1": 1181, "frequencies_at_zone_boundary_cm-1": {"q = (1, 0, 0) ≡ (0, 1, 0)": [44, 46, 60, 67, 79, 85, 90, 97, 105, 124, 126, 133, 140, 146, 148, 158, 158, 162, 164, 182, 183, 190, 192, 203, 209, 210, 215, 225, 227, 238, 249, 251, 256, 260, 263, 270, 286, 294, 296, 302, 310, 314, 331, 353, 377, 402, 409, 421, 431, 454, 456, 498, 505, 521, 533, 536, 540, 556, 563, 571, 584, 586, 597, 600, 608, 610, 623, 822, 894, 906, 927, 938, 940, 956, 965, 1015, 1040, 1045, 1068, 1071, 1116, 1130, 1137, 1140], "q = (1, 0, 1/2) ≡ (0, 1, 1/2)": [52, 52, 90, 90, 105, 105, 106, 106, 110, 110, 135, 135, 152, 152, 156, 156, 165, 165, 186, 186, 191, 191, 196, 196, 215, 215, 220, 220, 233, 233, 249, 249, 251, 251, 280, 280, 292, 292, 311, 311, 319, 319, 325, 325, 402, 402, 412, 412, 428, 428, 453, 453, 486, 486, 536, 536, 554, 554, 566, 566, 593, 593, 606, 606, 628, 628, 767, 767, 916, 916, 926, 926, 938, 938, 987, 987, 1033, 1033, 1062, 1062, 1128, 1128, 1141, 1141], "q = (1/2, 1/2, 0)": [56, 69, 80, 86, 89, 92, 102, 116, 121, 124, 132, 133, 135, 153, 156, 166, 169, 177, 178, 184, 187, 193, 199, 204, 207, 213, 216, 222, 229, 234, 239, 246, 247, 257, 276, 279, 293, 299, 306, 312, 314, 317, 320, 333, 394, 395, 413, 423, 429, 439, 460, 466, 485, 495, 544, 546, 554, 560, 563, 571, 584, 587, 606, 607, 612, 619, 765, 769, 898, 900, 932, 940, 944, 950, 997, 999, 1037, 1038, 1069, 1076, 1093, 1102, 1137, 1171], "q = (0, 0, 1/2)": [58, 58, 91, 91, 98, 98, 110, 110, 126, 126, 138, 138, 144, 144, 153, 153, 171, 171, 177, 177, 187, 187, 200, 200, 208, 208, 218, 218, 228, 228, 248, 248, 258, 258, 286, 286, 292, 292, 310, 310, 320, 320, 331, 331, 403, 403, 413, 413, 428, 428, 454, 454, 487, 487, 536, 536, 554, 554, 565, 565, 587, 587, 609, 609, 624, 624, 767, 767, 914, 914, 935, 935, 939, 939, 987, 987, 1034, 1034, 1081, 1081, 1112, 1112, 1138, 1138], "q = (1/2, 1/2, 1/2)": [68, 69, 72, 90, 93, 96, 102, 105, 110, 115, 118, 129, 148, 149, 152, 157, 164, 170, 176, 179, 181, 193, 194, 207, 210, 212, 215, 221, 228, 231, 235, 244, 248, 256, 261, 265, 274, 293, 298, 303, 306, 325, 345, 352, 370, 401, 414, 416, 432, 453, 460, 479, 481, 493, 540, 550, 553, 556, 563, 565, 580, 586, 594, 596, 615, 620, 634, 832, 902, 916, 934, 936, 939, 946, 978, 997, 1032, 1058, 1063, 1073, 1075, 1108, 1157, 1161]}, "dispersion_cm-1": {"(ζ, 0, 0)": {"ζ = 0": [0, 0, 0, 58, 72, 81, 85, 112, 116, 125, 126, 131, 138, 143, 144, 154, 161, 167, 175, 178, 189, 193, 199, 202, 209, 211, 212, 226, 235, 238, 250, 253, 256, 259, 271, 276, 282, 290, 291, 298, 318, 326, 338, 350, 375, 403, 403, 419, 439, 442, 460, 492, 494, 506, 534, 537, 549, 564, 568, 574, 584, 588, 600, 610, 611, 613, 693, 821, 893, 906, 928, 937, 942, 965, 979, 1017, 1030, 1033, 1070, 1071, 1087, 1111, 1137, 1169], "ζ = 1/2*": [52, 68, 81, 85, 93, 97, 106, 110, 121, 123, 128, 135, 139, 148, 159, 160, 163, 175, 182, 186, 191, 197, 199, 205, 207, 209, 215, 223, 231, 233, 241, 242, 248, 257, 277, 277, 293, 299, 307, 311, 314, 318, 323, 330, 394, 395, 413, 423, 428, 439, 461, 466, 486, 495, 545, 545, 554, 561, 561, 572, 584, 587, 606, 606, 613, 619, 763, 771, 898, 900, 932, 942, 942, 950, 997, 999, 1036, 1039, 1069, 1076, 1093, 1102, 1137, 1171], "ζ = 1": [44, 46, 60, 67, 79, 85, 90, 97, 105, 124, 126, 133, 140, 146, 148, 158, 158, 162, 164, 182, 183, 190, 192, 203, 209, 210, 215, 225, 227, 238, 249, 251, 256, 260, 263, 270, 286, 294, 296, 302, 310, 314, 331, 353, 377, 402, 409, 421, 431, 454, 456, 498, 505, 521, 533, 536, 540, 556, 563, 571, 584, 586, 597, 600, 608, 610, 623, 822, 894, 906, 927, 938, 940, 956, 965, 1015, 1040, 1045, 1068, 1071, 1116, 1130, 1137, 1140]}, "(0, ζ, 0)": {"ζ = 0": [0, 0, 0, 58, 72, 76, 81, 112, 116, 124, 126, 128, 139, 143, 144, 153, 161, 173, 175, 189, 193, 197, 201, 207, 209, 212, 213, 220, 235, 241, 246, 251, 256, 259, 261, 277, 280, 283, 291, 292, 298, 318, 341, 353, 396, 403, 403, 435, 437, 443, 451, 490, 501, 522, 534, 537, 538, 557, 564, 576, 580, 584, 596, 606, 610, 613, 613, 822, 892, 908, 925, 937, 941, 955, 967, 1017, 1030, 1060, 1068, 1071, 1111, 1131, 1137, 1138], "ζ = 1/2*": [30, 36, 56, 68, 76, 77, 87, 101, 103, 115, 125, 126, 136, 145, 150, 156, 163, 170, 177, 184, 187, 195, 199, 204, 205, 210, 214, 224, 230, 238, 249, 253, 254, 258, 263, 275, 282, 289, 293, 299, 299, 318, 336, 353, 387, 402, 406, 426, 434, 448, 455, 495, 502, 521, 533, 537, 539, 557, 563, 573, 583, 586, 596, 604, 609, 610, 620, 822, 893, 907, 926, 938, 940, 956, 967, 1016, 1033, 1054, 1068, 1071, 1114, 1130, 1137, 1139], "ζ = 1": [44, 46, 60, 67, 79, 85, 90, 97, 105, 124, 126, 133, 140, 146, 148, 158, 158, 162, 164, 182, 183, 190, 192, 203, 209, 210, 215, 225, 227, 238, 249, 251, 256, 260, 263, 270, 286, 294, 296, 302, 310, 314, 331, 353, 377, 402, 409, 421, 431, 454, 456, 498, 505, 521, 533, 536, 540, 556, 563, 571, 584, 586, 597, 600, 608, 610, 623, 822, 894, 906, 927, 938, 940, 956, 965, 1015, 1040, 1045, 1068, 1071, 1116, 1130, 1137, 1140]}, "(0, 0, ζ)": {"ζ = 0": [0, 0, 0, 58, 72, 81, 87, 112, 116, 125, 126, 131, 138, 143, 147, 156, 161, 167, 173, 175, 189, 193, 198, 202, 209, 209, 215, 231, 235, 238, 251, 256, 258, 259, 276, 276, 282, 288, 291, 297, 315, 318, 338, 350, 372, 403, 403, 419, 439, 442, 459, 492, 494, 506, 534, 537, 549, 564, 568, 572, 584, 586, 600, 607, 611, 611, 680, 821, 906, 916, 928, 937, 942, 950, 968, 1017, 1030, 1033, 1070, 1071, 1111, 1119, 1137, 1143], "ζ = 1/4*": [48, 56, 59, 72, 79, 87, 109, 111, 119, 123, 126, 134, 140, 145, 157, 162, 165, 168, 173, 175, 182, 191, 192, 203, 210, 211, 222, 222, 229, 235, 249, 250, 260, 261, 273, 285, 290, 294, 298, 301, 315, 317, 332, 345, 383, 402, 404, 419, 436, 438, 456, 479, 488, 495, 534, 537, 550, 560, 567, 567, 585, 587, 603, 610, 617, 621, 707, 808, 909, 917, 931, 936, 939, 947, 972, 1005, 1030, 1043, 1060, 1093, 1101, 1119, 1138, 1141], "ζ = 1/2": [58, 58, 91, 91, 98, 98, 110, 110, 126, 126, 138, 138, 144, 144, 153, 153, 171, 171, 177, 177, 187, 187, 200, 200, 208, 208, 218, 218, 228, 228, 248, 248, 258, 258, 286, 286, 292, 292, 310, 310, 320, 320, 331, 331, 403, 403, 413, 413, 428, 428, 454, 454, 487, 487, 536, 536, 554, 554, 565, 565, 587, 587, 609, 609, 624, 624, 767, 767, 914, 914, 935, 935, 939, 939, 987, 987, 1034, 1034, 1081, 1081, 1112, 1112, 1138, 1138]}}, "density_of_states": {"bin_width_cm-1": 100, "percent_of_modes": [7, 20, 19, 8, 10, 10, 5, 1, 1, 8, 6, 4]}, "mean_frequency_cm-1": 449, "mean_frequency_by_element_cm-1": {"Sr": 126, "Ti": 316, "P": 639, "O": 493}, "debye_temperature_of_the_mean_frequency_K": 861, "widest_gap_cm-1": 60, "branch_groups": [{"branches": 54, "range_cm-1": [0, 522], "kinetic_energy_percent": {"O": 60, "Sr": 22}}, {"branches": 14, "range_cm-1": [533, 832], "kinetic_energy_percent": {"O": 75, "P": 21}}, {"branches": 8, "range_cm-1": [892, 1020], "kinetic_energy_percent": {"O": 78, "P": 21}}, {"branches": 8, "range_cm-1": [1029, 1181], "kinetic_energy_percent": {"O": 60, "P": 39}}], "zero_point_energy_meV_per_atom": 83.5, "vibrational_free_energy_meV_per_atom": {"50 K": 83, "100 K": 82, "200 K": 73, "298 K": 58, "600 K": -22, "1000 K": -181}, "vibrational_entropy_J_per_K_mol_atoms": {"50 K": 1.3, "100 K": 4.7, "200 K": 12.0, "298 K": 18.1, "600 K": 31.9, "1000 K": 43.7}, "isochoric_heat_capacity_J_per_K_mol_atoms": {"50 K": 2.8, "100 K": 7.5, "200 K": 13.6, "298 K": 17.1, "600 K": 22.0, "1000 K": 23.7}, "isochoric_specific_heat_at_298_K_J_per_g_K": 0.559, "mean_on_site_force_constant_N_per_m": {"Sr": 103, "Ti": 369, "P": 992, "O": 317}, "rms_displacement_along_one_axis_at_298_K_Å": {"Sr": 0.095, "Ti": 0.068, "P": 0.067, "O": 0.092}, "rms_displacement_along_one_axis_at_0_K_Å": {"Sr": 0.043, "Ti": 0.039, "P": 0.039, "O": 0.058}, "rms_displacement_by_axis_at_298_K_Å": {"Sr": {"a": 0.085, "b": 0.085, "c": 0.098}, "Ti": {"a": 0.071, "b": 0.067, "c": 0.073}, "P": {"a": 0.068, "b": 0.064, "c": 0.068}, "O": {"a": 0.093, "b": 0.087, "c": 0.095}}}, "ground_state": {"method": "r²SCAN", "program": "dft", "energy_above_hull_meV_per_atom": 0, "magnetic_order": "none"}, "notes_on_the_results": {"notes": ["The zone's boundary is listed only where a wave doubles the cell. The softest mode there has 72% of its kinetic energy on Sr and 23% on O. Sr moves furthest."]}, "run_times": {"this_property": ["r²SCAN single point (28 atoms, 48 k-points): 27 s on 4 vCPUs (AMD EPYC).", "r²SCAN single point, 378 runs: from 7 s (28 atoms, 48 k-points) to 92 s (56 atoms, 24 k-points) on 16 vCPUs, summing to 2.9 h.", "r²SCAN DFPT permittivity and Born charges with their ground state (28 atoms, 36 k-points, further k-points of its own for the field's response): 57 s on 16 vCPUs (Intel Xeon).", "phonopy, phonon spectrum and thermal properties from given force constants (28 atoms): 40 s on 4 vCPUs (Intel Xeon).", "phonopy, phonon density of states from given force constants (28 atoms): 17 s on 4 vCPUs (Intel Xeon).", "phonopy, phonon dispersion from given force constants (28 atoms): 2 s on 4 vCPUs (Intel Xeon).", "Together these used 46 vCPU-hours."]}}